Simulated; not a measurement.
{"formula": "SrIrIn2", "space_group": "Cmcm", "property": "shifts of the vibrations at Γ with pressure", "method": {"name": "harmonic modes at Γ, from force constants by perturbation theory in r²SCAN, in cells with 2% less and more volume, with the shape and atoms relaxed", "program": "The DFT code, with our own scripts for the modes and their slopes", "known_error": "In our only test on a metal, Sb, the slope was nearly twice the measured one, while in 14 insulators without moments, half of 62 measured slopes, all under 10 cm⁻¹ per GPa, were met within 0.4."}, "notes": ["A Grüneisen parameter is −d ln ν/d ln V, and a slope is that times the frequency over the bulk modulus, both at zero pressure and 0 K.", "In our tests, two codes' Grüneisen parameters differed by up to 0.15 for lines above 170 cm⁻¹, and mostly by up to 0.4 for those from 90 to 150, and none under 90 was compared. For a line near 90 cm⁻¹ that pressure softens fast, they were −5.9 and −4.4.", "In our tests on 20 non-magnetic metals in r²SCAN, 1.5 times the k-points along each axis changed the highest line's Grüneisen parameter by 3% or less in 18, and by 10 and 14% in the other two.", "The k-points can move a metal's low modes far: in our tests a denser mesh raised one by half in one metal, and made a large imaginary one real in another.", "The values leave out spin–orbit coupling."], "caution": "Some of these results are doubtful; see the notes after them.", "structure": {"cell": {"a": 4.398, "b": 11.091, "c": 7.96}, "sites": [["Sr", "4c", 0, 0.0593, 0.25], ["Ir", "4c", 0, 0.7814, 0.25], ["In", "8f", 0, 0.3429, 0.054]], "relaxed_in": "r²SCAN", "starting_structure": "a calculated one from the Materials Project"}, "values": {"highest_mode_slope_cm-1_per_GPa": 3.5, "highest_mode_gruneisen_parameter": 1.3, "least_gruneisen_parameter_of_modes_from_50_cm-1": 0.6, "modes": [{"frequency_cm-1": 72, "symmetry": "Ag", "allowed_in": "Raman", "gruneisen_parameter": 0.8, "slope_cm-1_per_GPa": 1.1, "kinetic_energy_and_motion": "Ir 70%, Sr 18%"}, {"frequency_cm-1": 74, "symmetry": "B1u", "allowed_in": "infrared", "gruneisen_parameter": 1.6, "slope_cm-1_per_GPa": 2.0, "kinetic_energy_and_motion": "In 73%, Sr 20%"}, {"frequency_cm-1": 76, "symmetry": "B1g", "allowed_in": "Raman", "gruneisen_parameter": 0.6, "slope_cm-1_per_GPa": 0.8, "kinetic_energy_and_motion": "Ir 69%, In 25%"}, {"frequency_cm-1": 89, "symmetry": "B3g", "allowed_in": "Raman", "gruneisen_parameter": 1.3, "slope_cm-1_per_GPa": 2.0, "kinetic_energy_and_motion": "In 74%, Ir 22%"}, {"frequency_cm-1": 95, "symmetry": "B1g", "allowed_in": "Raman", "gruneisen_parameter": 2.3, "slope_cm-1_per_GPa": 3.9, "kinetic_energy_and_motion": "Sr 92%"}, {"frequency_cm-1": 96, "symmetry": "B3g", "allowed_in": "Raman", "gruneisen_parameter": 1.0, "slope_cm-1_per_GPa": 1.8, "kinetic_energy_and_motion": "Sr 40%, In 35%, Ir 25%"}, {"frequency_cm-1": 98, "symmetry": "B3u", "allowed_in": "infrared", "gruneisen_parameter": 2.2, "slope_cm-1_per_GPa": 3.9, "kinetic_energy_and_motion": "Sr 74%, Ir 26%"}, {"frequency_cm-1": 99, "symmetry": "Ag", "allowed_in": "Raman", "gruneisen_parameter": 1.8, "slope_cm-1_per_GPa": 3.2, "kinetic_energy_and_motion": "In 61%, Ir 22%, Sr 17%"}, {"frequency_cm-1": 101, "symmetry": "B1u", "allowed_in": "infrared", "gruneisen_parameter": 1.4, "slope_cm-1_per_GPa": 2.5, "kinetic_energy_and_motion": "Sr 55%, In 28%, Ir 18%"}, {"frequency_cm-1": 105, "symmetry": "Au", "allowed_in": "neither Raman nor infrared", "gruneisen_parameter": 1.3, "slope_cm-1_per_GPa": 2.5, "kinetic_energy_and_motion": "In 100%"}, {"frequency_cm-1": 107, "symmetry": "B2u", "allowed_in": "infrared", "gruneisen_parameter": 1.7, "slope_cm-1_per_GPa": 3.3, "kinetic_energy_and_motion": "Ir 59%, In 39%"}, {"frequency_cm-1": 127, "symmetry": "B3g", "allowed_in": "Raman", "gruneisen_parameter": 1.6, "slope_cm-1_per_GPa": 3.6, "kinetic_energy_and_motion": "Sr 56%, In 35%"}, {"frequency_cm-1": 132, "symmetry": "B2u", "allowed_in": "infrared", "gruneisen_parameter": 2.2, "slope_cm-1_per_GPa": 5.2, "kinetic_energy_and_motion": "Sr 70%, In 28%"}, {"frequency_cm-1": 135, "symmetry": "B2g", "allowed_in": "Raman", "gruneisen_parameter": 0.7, "slope_cm-1_per_GPa": 1.6, "kinetic_energy_and_motion": "In 100%"}, {"frequency_cm-1": 135, "symmetry": "Ag", "allowed_in": "Raman", "gruneisen_parameter": 2.0, "slope_cm-1_per_GPa": 4.8, "kinetic_energy_and_motion": "In 55%, Sr 44%"}, {"frequency_cm-1": 137, "symmetry": "B3g", "allowed_in": "Raman", "gruneisen_parameter": 1.1, "slope_cm-1_per_GPa": 2.7, "kinetic_energy_and_motion": "In 55%, Ir 45%"}, {"frequency_cm-1": 146, "symmetry": "B3u", "allowed_in": "infrared", "gruneisen_parameter": 1.2, "slope_cm-1_per_GPa": 3.1, "kinetic_energy_and_motion": "In 55%, Ir 36%"}, {"frequency_cm-1": 149, "symmetry": "B1u", "allowed_in": "infrared", "gruneisen_parameter": 1.2, "slope_cm-1_per_GPa": 3.2, "kinetic_energy_and_motion": "In 54%, Ir 38%"}, {"frequency_cm-1": 153, "symmetry": "B1g", "allowed_in": "Raman", "gruneisen_parameter": 0.9, "slope_cm-1_per_GPa": 2.5, "kinetic_energy_and_motion": "In 75%, Ir 23%"}, {"frequency_cm-1": 154, "symmetry": "B2u", "allowed_in": "infrared", "gruneisen_parameter": 1.0, "slope_cm-1_per_GPa": 2.8, "kinetic_energy_and_motion": "In 88%"}, {"frequency_cm-1": 157, "symmetry": "Ag", "allowed_in": "Raman", "gruneisen_parameter": 1.3, "slope_cm-1_per_GPa": 3.5, "kinetic_energy_and_motion": "In 71%, Sr 21%"}], "bulk_modulus_GPa": 56, "percent_change_of_axes_for_1_percent_of_volume": {"a": 0.17, "b": 0.62, "c": 0.21}}, "ground_state": {"method": "r²SCAN", "program": "dft", "energy_above_hull_meV_per_atom": 0, "magnetic_order": "none"}, "notes_on_the_results": {"notes": ["If it's really a metal, free electrons largely hide the infrared lines.", "A separate calculation of its harmonic spectrum, by frozen waves, found no imaginary mode at its own wavevectors."]}, "run_times": {"this_property": ["r²SCAN relaxation in a fixed cell, 8 runs (8 atoms, 540 k-points): from 12 s (2 steps) to 20 s (4 steps) on 16 vCPUs, summing to 2.2 min.", "r²SCAN DFPT Γ-point phonons with their ground state, 3 runs (8 atoms, 540 k-points): 8.2 to 10 min each on 16 vCPUs (AMD EPYC), summing to 27 min.", "Together these used 7.7 vCPU-hours."]}}